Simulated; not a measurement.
{"material": "amorphous Fe₄₂B₃₃Co₂₅", "nominal_atomic_percent": {"B": 33.0, "Co": 25.0, "Fe": 42.0}, "how_its_cells_were_made": "The learned potential PET-OMat-S 1.0 cooled 4 melts of about 100 atoms (starting temperature 2600 to 2800 K) at 71 to 77 K/ps, with its pressure corrected to DFT's, to 45% of their starting temperature, and then to 300 K in a few ps. VASP, in r²SCAN at one k-point, with collinear spin from a ferromagnetic start, then relaxed each glass's atoms and volume at 0 K. So fast a quench leaves more disorder than a real glass has, and the composition may really crystallise or unmix.", "cell": "Number 2 of 4. One cell's values scatter about the glass's.", "atoms_in_the_cell": {"B": 33, "Co": 25, "Fe": 42}, "structure": {"method": "A learned potential's quench, relaxed in r²SCAN by VASP.", "cubic_cell_side_angstrom": 9.774, "positions_angstrom": {"B": [[4.43, 7.85, 7.97], [2.04, 4.93, 8.8], [8.1, 5.11, 2.67], [5.16, 5.68, 9.21], [2.0, 5.35, 4.73], [9.06, 3.85, 3.84], [7.88, 7.91, 0.67], [4.72, 3.45, 1.89], [7.19, 5.68, 6.68], [7.75, 8.19, 4.81], [8.25, 3.84, 5.44], [2.79, 2.65, 4.13], [4.93, 3.83, 6.4], [8.17, 3.64, 9.38], [4.07, 7.71, 4.45], [8.65, 7.49, 8.92], [3.18, 7.4, 1.24], [8.83, 8.63, 2.07], [2.21, 0.24, 2.72], [4.75, 0.14, 0.88], [0.75, 7.86, 6.28], [5.08, 2.48, 7.69], [8.56, 1.11, 7.07], [1.38, 0.62, 8.93], [8.94, 2.04, 2.96], [1.12, 4.05, 1.65], [2.97, 0.41, 6.27], [0.62, 4.71, 7.62], [5.17, 4.16, 0.29], [1.78, 7.74, 0.09], [6.18, 1.27, 4.61], [6.32, 0.87, 0.42], [6.25, 4.62, 5.46]], "Co": [[3.24, 1.32, 8.23], [7.99, 5.6, 4.63], [2.07, 8.74, 4.55], [1.62, 1.2, 4.73], [9.57, 7.59, 3.97], [0.96, 3.54, 5.58], [3.34, 1.85, 2.23], [6.5, 8.99, 1.68], [8.46, 5.51, 8.3], [9.47, 9.43, 5.43], [1.84, 5.83, 0.97], [5.15, 7.05, 2.78], [0.31, 4.24, 9.58], [8.9, 3.59, 1.71], [4.24, 5.59, 1.3], [4.34, 8.6, 6.2], [2.77, 6.63, 3.29], [5.81, 9.01, 4.19], [4.99, 7.77, 0.3], [2.54, 6.99, 5.95], [6.74, 2.63, 6.09], [0.13, 8.98, 0.3], [0.99, 2.85, 3.2], [2.76, 9.5, 0.45], [3.96, 4.01, 8.31]], "Fe": [[6.75, 3.0, 0.98], [4.16, 5.3, 4.84], [2.84, 3.59, 0.55], [8.38, 7.41, 6.63], [5.68, 1.32, 2.5], [2.38, 8.73, 7.79], [1.2, 1.72, 1.03], [0.26, 5.79, 5.88], [9.27, 6.46, 1.16], [2.99, 4.28, 2.9], [0.8, 6.76, 8.28], [0.99, 1.17, 6.87], [7.55, 9.35, 8.92], [6.97, 1.85, 8.45], [7.47, 7.18, 2.86], [6.52, 7.15, 8.26], [5.16, 9.69, 8.48], [6.95, 5.56, 0.73], [8.23, 0.99, 1.28], [3.28, 6.54, 8.88], [3.89, 0.66, 4.32], [9.31, 1.64, 9.03], [1.32, 8.07, 2.18], [5.94, 4.94, 3.09], [8.88, 3.28, 7.31], [3.19, 2.59, 6.15], [8.97, 1.92, 5.07], [3.89, 8.94, 2.5], [1.61, 2.91, 8.22], [4.87, 5.95, 7.05], [9.64, 9.11, 7.78], [0.57, 5.38, 3.2], [6.41, 4.21, 8.22], [4.83, 2.97, 4.3], [0.25, 0.33, 2.96], [2.53, 4.92, 6.77], [5.05, 1.0, 6.33], [6.1, 6.92, 5.25], [7.16, 2.95, 3.58], [7.06, 9.53, 6.39], [7.8, 0.2, 3.62], [4.73, 2.11, 0.08]]}}, "density": {"method": "The volume that VASP's r²SCAN gave after the learned potential's quench.", "known_error": "Against 31 measured amorphous metals it was 3% high on average, and its root-mean-square error in a change was 9%.", "g_per_cm3": 7.43}}